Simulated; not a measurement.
{"formula": "Sc4Sb3P", "space_group": "Cmmm", "property": "Mössbauer parameters", "of": {"nucleus": "121Sb"}, "method": {"name": "r²SCAN", "program": "dft", "known_error": "In our tests its isomer shifts missed 16 measured ones by 0.5 mm/s on average, and its quadrupole couplings missed 83 measured ones of various elements, three of them Sb's, by 10% in the median."}, "notes": ["The parameters are for atoms at rest. Velocities are for the γ ray of 37.13 keV. The coupling is eQVzz, for the ground level's tabulated quadrupole moment Q of −543 mb (Stone, IAEA, INDC(NDS)-0833, 2021). A site's number counts its element's sites in the structure's order.", "The isomer shift is against InSb, from the density at the nucleus by a straight line that is fitted to the measured shifts of 16 sites. In our tests that line put InSb itself at +0.47 mm/s, and not at zero. How well it ranks similar crystals hasn't been tested.", "Spin–orbit coupling is left out, which can move the gradients at and beside Sb. In our tests it moved some heavy elements' by next to nothing, and Bi's in Bi₂Se₃ by over half."], "caution": "Some of these results are doubtful; see the notes after them.", "values": {"sites": {"Sb1": {"isomer_shift_mm_per_s": 1.08, "quadrupole_coupling_mm_per_s": 0.91, "Vzz_1e21_V_per_m2": -2.09, "asymmetry": 0.05, "Vzz_axis": "along a"}, "Sb2": {"isomer_shift_mm_per_s": 1.29, "quadrupole_coupling_mm_per_s": 0.31, "Vzz_1e21_V_per_m2": -0.71, "asymmetry": 0.53, "Vzz_axis": "at 21° to its shortest bond (to Sc)"}}, "mean_isomer_shift_mm_per_s": 1.22}, "structure": {"cell": {"a": 8.174, "b": 11.495, "c": 4.038}, "sites": [["Sc", "4g", 0.2307, 0, 0], ["Sc", "4j", 0, 0.2391, 0.5], ["Sb", "2c", 0.5, 0, 0.5], ["Sb", "4e", 0.25, 0.25, 0], ["P", "2d", 0, 0, 0.5]], "relaxed_in": "r²SCAN", "starting_structure": "a calculated one from the Alexandria database"}, "ground_state": {"method": "r²SCAN", "program": "dft", "energy_above_hull_meV_per_atom": 48, "magnetic_order": "none"}, "notes_on_the_results": {"notes": ["At Sb1, a coarser mesh of k-points changes the quadrupole coupling by 0.05 mm/s.", "At Sb2, a coarser mesh of k-points changes the quadrupole coupling by 0.02 mm/s.", "By Löwdin's projections, Sb1's valence shell holds 1.64 s and 4.05 p electrons, of which the p orbital along the axis of Vzz holds 1.37 electrons, and the two across it 1.34 each on average; Sb2's valence shell holds 1.58 s and 4.06 p electrons, of which the p orbital along the axis of Vzz holds 1.36 electrons, and the two across it 1.35 each on average. These counts move charge from anions to cations, so they compare only between sites with like neighbours, and to about 0.03 electron. In our tests an imbalance of under 0.2 electron followed the gradient poorly. In a few test crystals an s electron was worth about −19 mm/s of shift, and a p electron +1."]}, "run_times": {"this_property": ["r²SCAN single point with electric field gradients, 2 runs (8 atoms): 11 s (960 k-points) and 20 s (2,000 k-points) on 16 vCPUs (AMD EPYC).", "r²SCAN single point (8 atoms, 432 k-points): 23 s on 4 vCPUs (AMD EPYC).", "Together these used 9.8 vCPU-minutes."]}}